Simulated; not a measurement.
{"material": "Hf0.5Zr0.5O2 with La on 6.25% of the cation sites and compensating vacancies on 1.56% of the O sites, as a (001) film at -2% biaxial strain", "wanted": "its permittivity, stiffness and piezoelectric constants", "series": ["Hf0.5Zr0.5O2 with 2 X on cation sites and 1 anion vacancy, in a cell of 32 formula units, as a (001) film at -2% strain: the element X changes", "Hf0.5Zr0.5O2 with 2 La on cation sites and 1 anion vacancy, in a cell of 32 formula units, as a (001) film: the strain changes", "Fluorite oxides with 2 La on cation sites and 1 anion vacancy, in a cell of 32 formula units, as a (001) film at -2% strain: the host changes", "Hf0.5Zr0.5O2 with 2n La on cation sites and n anion vacancies, in a cell of 32 formula units, as a (001) film at -2% strain: the number n changes"], "method": "Plane-wave PAW DFT in our DFT code, at 0 K, in a neutral periodic cell of 32 formula units, Hf15Zr15La2O63, with a smooth cutoff centred at 570 eV (510 in HSE06). Structures were searched with the learned potential PET-MAD, and relaxed on the forces of r²SCAN+rVV10. The cations are in one fixed quasi-random arrangement. Vacancies and guest anions are on the lowest sites that a search of each stress-free phase found. The search for the tetragonal phase leans against forms in which Hf and Zr lose their eighth bond, so such a form can lie lower. The film is a bulk cell with no surfaces, whose plane is held at this strain from the same composition's stress-free polar phase (positive is tensile). It can stretch and shear out of that plane. The other phases are clamped to that plane, each in the lowest of the orientations that fit it best. One that wasn't found may last in an orientation that fits less well. Values in r²SCAN, PBEsol and LDA are each relaxed again in that functional, on its own lattice. Gaps are between the last filled and the first empty level on four k-points that include Γ, after a search for lower electronic states, and HSE06's are on the r²SCAN+rVV10 structures. Optical permittivities and Born charges are by perturbation theory, on k-points that our DFT code refines. The ions' harmonic response, the stiffness and the Berry phases are by finite differences on the k-point (¼, ¼, ¼).", "definitions": "Permittivities are relative and at fixed strain, stiffnesses are at fixed field, and piezoelectric constants are the proper ones. All are those of one domain, with no part from moving walls, hopping defects or a change of phase. Axes 1, 2 and 3 are x, y and z, which lie along or near each cell's a, b and c. In the polar phase a is the long axis, and c points along the polarisation as counted from the fluorite structure. The tetragonal phase has a cell like the fluorite's, and its fourfold axis is that of its largest shift, which is usually a. d33f is along the normal of the film, with the plane across it clamped. A mean is a third of the trace. Stiffnesses are the slopes of the stress in the strained state, and C13 is that of σ3. The effective polar frequency is that at which one vibration with all the Born charges' strength would give the ions' part of the permittivity. The shifts are means along axis 3, for a field or a strain along it, and linearity is tested only there. Coordinations are Hoppe's effective ones.", "known_errors": ["Mean errors of r²SCAN+rVV10 against measurements at room temperature, with marks that were set beforehand: monoclinic and polar fluorites' static permittivity, 17% on 4 values (mark 25%); bulk yttria-stabilised zirconia's static permittivity, 21% on 4 values (mark 20%) and 44% on 1 change with doping, which misses; doped tetragonal and cubic films' static permittivity, 41% on 6 values (mark 25%), which misses; yttria-stabilised zirconia's optical permittivity, 9% on 1 value (mark 10%).", "For HfO2 and its alloys alone, the sizes were off by these amounts: static permittivity −31 to +145% (8 values).", "For ZrO2 and its alloys alone, the sizes were off by these amounts: static permittivity −11 to +27% (6 values); optical permittivity +9% (1 value).", "Laboratories differ by up to about half on these permittivities. Stiffnesses, piezoelectric constants, strained films and uncompensated vacancies weren't checked against measurements.", "Against denser k-meshes, in one or two doped cells, the semilocal permittivities, stiffnesses and e33 moved by 0.2% at most, and the shears' e by under 2%, but the one k-point splits tetragonal HfO2's two equal principal values by up to 6%.", "In 16 polar cells VASP, along our DFT code's patterns of shifts, differed on average by 2.9% in the ions' part of ε33, 3.7% in e33 and 0.6% in C33.", "In 3 doped hafnias, the standard deviation between two or three quasi-random arrangements was 0 to 2% in the monoclinic phase's mean static permittivity, 1 to 5% in the polar one's, 18 to 39% in the tetragonal one's and 7 to 43% in e33.", "In 5 doped zirconias, the standard deviation between two or three quasi-random arrangements was 0 to 1% in the monoclinic phase's mean static permittivity, 1 to 10% in the polar one's, 2 to 7% in the tetragonal one's and 3 to 32% in e33."], "doubts": ["Some of these results are doubtful; see the notes after them."], "phases": {"polar orthorhombic (Pca2₁)": {"mean_static_permittivity": {"r²SCAN+rVV10": 25.1, "r²SCAN": 23.7, "PBEsol": 24.1, "LDA": 23.0}, "static_permittivity_normal_to_the_film": {"r²SCAN+rVV10": 32.9, "r²SCAN": 27.7, "PBEsol": 27.1, "LDA": 26.0}, "static_permittivity_11_22_33": {"r²SCAN+rVV10": [19.7, 22.7, 32.9], "r²SCAN": [20.2, 23.2, 27.7], "PBEsol": [20.7, 24.4, 27.1], "LDA": [19.7, 23.4, 26.0]}, "mean_optical_permittivity": {"r²SCAN+rVV10": 4.88, "r²SCAN": 4.85, "PBEsol": 5.31, "LDA": 5.31}, "e33_C_per_m2": {"r²SCAN+rVV10": 0.0, "r²SCAN": -0.63, "PBEsol": -0.92, "LDA": -1.23}, "e31_C_per_m2": {"r²SCAN+rVV10": -1.84, "r²SCAN": -1.21, "PBEsol": -0.88, "LDA": -0.68}, "e32_C_per_m2": {"r²SCAN+rVV10": -3.04, "r²SCAN": -2.04, "PBEsol": -1.82, "LDA": -1.82}, "e15_C_per_m2": {"r²SCAN+rVV10": 0.01, "r²SCAN": -0.08, "PBEsol": -0.04, "LDA": 0.02}, "e24_C_per_m2": {"r²SCAN+rVV10": 0.82, "r²SCAN": 0.78, "PBEsol": 0.82, "LDA": 0.85}, "d33f_pm_per_V": {"r²SCAN+rVV10": 0.9, "r²SCAN": -1.74, "PBEsol": -2.58, "LDA": -3.27}, "C11_C22_C33_GPa": {"r²SCAN+rVV10": [402, 339, 381], "r²SCAN": [403, 361, 396], "PBEsol": [399, 351, 383], "LDA": [425, 365, 399]}, "C23_C13_C12_GPa": {"r²SCAN+rVV10": [161, 151, 161], "r²SCAN": [144, 134, 169], "PBEsol": [139, 136, 174], "LDA": [147, 151, 189]}, "C44_C55_C66_GPa": {"r²SCAN+rVV10": [77, 75, 131], "r²SCAN": [86, 83, 127], "PBEsol": [83, 84, 123], "LDA": [87, 90, 131]}, "gap_eV": {"r²SCAN+rVV10": 4.08, "r²SCAN": 4.08, "PBEsol": 3.54, "LDA": 3.52, "HSE06": 5.15}, "lattice_constants_A": {"r²SCAN+rVV10": [5.176, 4.965, 5.18], "r²SCAN": [5.192, 4.976, 5.193], "PBEsol": [5.166, 4.959, 5.174], "LDA": [5.121, 4.922, 5.134]}, "what_explains_them_in_r²SCAN+rVV10": {"angles_deg": [89.7, 90.0, 90.0], "volume_per_cation_site_A3": 33.27, "density_g_per_cm3": 8.315, "by_element": {"La": {"coordination": 6.6, "bond_A": 2.387, "bader_charge_e": 2.13, "mean_born_charge_e": 4.33, "shift_against_O_pm_per_MV_per_cm": 1.39, "shift_against_O_pm_per_percent_of_strain": -0.63}, "Hf": {"coordination": 6.7, "bond_A": 2.118, "bader_charge_e": 2.72, "mean_born_charge_e": 5.23, "shift_against_O_pm_per_MV_per_cm": 1.13, "shift_against_O_pm_per_percent_of_strain": -0.17}, "Zr": {"coordination": 6.6, "bond_A": 2.126, "bader_charge_e": 2.68, "mean_born_charge_e": 5.3, "shift_against_O_pm_per_MV_per_cm": 1.02, "shift_against_O_pm_per_percent_of_strain": -0.47}, "O": {"coordination": 3.3, "bond_A": 2.125, "bader_charge_e": -1.35, "mean_born_charge_e": -2.65}}, "mean_stress_in_the_plane_GPa": -8.9, "anions'_mean_polar_shift_A": 0.298, "vacancies'_and_guest_anions'_sites": [{"what": "anion vacancy", "bonded_sites": ["Hf", "La", "Zr"], "nearest_dopant_A": 2.0}], "effective_polar_frequency_per_cm": 291, "ions'_part_of_the_permittivity_33": {"linear": 28.1, "between fields of ±1 MV/cm": 25.5}, "with_the_ions_clamped": {"e33_C_per_m2": 0.62, "C33_GPa": 437}, "ions'_part_of_e33_C_per_m2": {"linear": -0.62, "between strains of ±0.5%": -0.67}}}, "tetragonal (P4₂/nmc)": {"orientation": "It has its fourfold axis in the film's plane.", "mean_static_permittivity": {"r²SCAN+rVV10": 46.9, "r²SCAN": 59.6, "PBEsol": 47.6, "LDA": 41.4}, "static_permittivity_normal_to_the_film": {"r²SCAN+rVV10": 54.8, "r²SCAN": 67.2, "PBEsol": 57.1, "LDA": 49.7}, "static_permittivity's_principal_values": {"r²SCAN+rVV10": [21.1, 52.3, 67.4], "r²SCAN": [21.1, 65.4, 92.2], "PBEsol": [22.5, 54.9, 65.3], "LDA": [23.3, 47.6, 53.3]}, "mean_optical_permittivity": {"r²SCAN+rVV10": 4.91, "r²SCAN": 4.89, "PBEsol": 5.36, "LDA": 5.38}, "gap_eV": {"r²SCAN+rVV10": 4.33, "r²SCAN": 4.38, "PBEsol": 3.88, "LDA": 3.89, "HSE06": 5.48}, "lattice_constants_A": {"r²SCAN+rVV10": [5.176, 4.965, 5.157], "r²SCAN": [5.192, 4.976, 5.17], "PBEsol": [5.166, 4.959, 5.146], "LDA": [5.121, 4.922, 5.101]}, "share_of_Hf_and_Zr_with_eight_bonds_of_those_that_vacancies_allow": {"r²SCAN+rVV10": 0.88, "r²SCAN": 0.88, "PBEsol": 0.91, "LDA": 0.95}, "what_explains_them_in_r²SCAN+rVV10": {"angles_deg": [89.5, 89.9, 90.0], "volume_per_cation_site_A3": 33.12, "density_g_per_cm3": 8.352, "by_element": {"La": {"coordination": 7.2, "bond_A": 2.404, "bader_charge_e": 2.14, "mean_born_charge_e": 4.3, "shift_against_O_pm_per_MV_per_cm": 1.88}, "Hf": {"coordination": 6.5, "bond_A": 2.119, "bader_charge_e": 2.73, "mean_born_charge_e": 5.29, "shift_against_O_pm_per_MV_per_cm": 2.16}, "Zr": {"coordination": 6.9, "bond_A": 2.151, "bader_charge_e": 2.69, "mean_born_charge_e": 5.41, "shift_against_O_pm_per_MV_per_cm": 1.87}, "O": {"coordination": 3.4, "bond_A": 2.144, "bader_charge_e": -1.36, "mean_born_charge_e": -2.68}}, "mean_stress_in_the_plane_GPa": -7.9, "anions'_mean_tetragonal_shift_along_a_b_c_A": [0.23, 0.02, 0.06], "vacancies'_and_guest_anions'_sites": [{"what": "anion vacancy", "bonded_sites": ["Hf", "La", "Zr", "Zr"], "nearest_dopant_A": 2.1}], "effective_polar_frequency_per_cm": 203, "ions'_part_of_the_permittivity_33": {"linear": 49.7, "between fields of ±1 MV/cm": 50.9}}}, "monoclinic (P2₁/c)": {"orientation": "It has its long axis (when stress-free) along the film's normal and its twofold axis in the film's plane.", "mean_static_permittivity": {"r²SCAN+rVV10": 18.4, "r²SCAN": 18.8, "PBEsol": 19.2, "LDA": 18.3}, "static_permittivity_normal_to_the_film": {"r²SCAN+rVV10": 16.3, "r²SCAN": 16.5, "PBEsol": 16.7, "LDA": 15.9}, "static_permittivity's_principal_values": {"r²SCAN+rVV10": [15.9, 19.2, 20.0], "r²SCAN": [16.1, 19.8, 20.5], "PBEsol": [16.4, 20.2, 21.1], "LDA": [15.7, 19.1, 20.1]}, "mean_optical_permittivity": {"r²SCAN+rVV10": 4.77, "r²SCAN": 4.72, "PBEsol": 5.16, "LDA": 5.18}, "gap_eV": {"r²SCAN+rVV10": 4.04, "r²SCAN": 4.07, "PBEsol": 3.54, "LDA": 3.5, "HSE06": 5.1}, "lattice_constants_A": {"r²SCAN+rVV10": [5.176, 4.965, 5.353], "r²SCAN": [5.192, 4.976, 5.392], "PBEsol": [5.166, 4.959, 5.367], "LDA": [5.121, 4.922, 5.311]}, "what_explains_them_in_r²SCAN+rVV10": {"angles_deg": [97.3, 90.1, 90.0], "volume_per_cation_site_A3": 34.1, "density_g_per_cm3": 8.112, "by_element": {"La": {"coordination": 5.9, "bond_A": 2.346, "bader_charge_e": 2.13, "mean_born_charge_e": 4.34, "shift_against_O_pm_per_MV_per_cm": 0.69}, "Hf": {"coordination": 6.6, "bond_A": 2.111, "bader_charge_e": 2.71, "mean_born_charge_e": 5.17, "shift_against_O_pm_per_MV_per_cm": 0.47}, "Zr": {"coordination": 6.5, "bond_A": 2.122, "bader_charge_e": 2.67, "mean_born_charge_e": 5.24, "shift_against_O_pm_per_MV_per_cm": 0.47}, "O": {"coordination": 3.3, "bond_A": 2.121, "bader_charge_e": -1.35, "mean_born_charge_e": -2.62}}, "mean_stress_in_the_plane_GPa": -9.0, "vacancies'_and_guest_anions'_sites": [{"what": "anion vacancy", "bonded_sites": ["Hf", "La", "Zr"], "nearest_dopant_A": 2.0}], "effective_polar_frequency_per_cm": 350, "ions'_part_of_the_permittivity_33": {"linear": 11.8, "between fields of ±1 MV/cm": 11.8}}}}, "changes": {"from": "Hf0.5Zr0.5O2 with La on 6.25% of the cation sites and compensating vacancies on 1.56% of the O sites, as a (001) film at 0% biaxial strain", "the polar phase's static permittivity normal to the film": {"r²SCAN+rVV10": 7.3, "r²SCAN": 1.3, "PBEsol": 0.6, "LDA": 1.0, "methods_agree_on_the_sign": "yes"}, "the polar phase's e33, in C/m²": {"r²SCAN+rVV10": 1.53, "r²SCAN": 0.76, "PBEsol": 0.54, "LDA": 0.43, "methods_agree_on_the_sign": "yes"}, "the polar phase's d33 with its plane clamped, in pm/V": {"r²SCAN+rVV10": 5.25, "r²SCAN": 2.17, "PBEsol": 1.68, "LDA": 1.43, "methods_agree_on_the_sign": "yes"}, "the monoclinic phase's static permittivity normal to the film, with its long axis (when stress-free) along the film's normal and its twofold axis in the film's plane": {"r²SCAN+rVV10": -0.2, "r²SCAN": -0.4, "PBEsol": -0.3, "LDA": -0.2, "methods_agree_on_the_sign": "too close to tell"}}, "r²SCAN+rVV10_structure_of_the_polar_phase": {"cell_A": [[10.351, 0.0, 0.0], [0.0, 9.93, 0.0], [-0.007, 0.046, 10.36]], "fractional_positions": {"La": "0.9908 0.0014 0.9899; 0.7513 0.5135 0.7516", "Hf": "0.9836 0.9884 0.5008; 0.0197 0.7585 0.2481; 0.9843 0.4859 0.4981; 0.0135 0.2606 0.7469; 0.7349 0.7597 0.4913; 0.7343 0.2562 0.5022; 0.4969 0.7640 0.7398; 0.5146 0.7597 0.2471; 0.4872 0.4880 0.0058; 0.4860 0.4863 0.5047; 0.5178 0.2529 0.7539; 0.2662 0.9904 0.2483; 0.2368 0.7552 0.9993; 0.2326 0.7577 0.4949; 0.2352 0.2642 0.0060", "Zr": "0.0213 0.7519 0.7437; 0.9879 0.4875 0.9973; 0.0191 0.2620 0.2548; 0.7619 0.9818 0.7412; 0.7678 0.9930 0.2560; 0.7372 0.7656 0.0157; 0.7670 0.4879 0.2560; 0.7344 0.2609 0.0059; 0.4846 0.9921 0.9976; 0.4829 0.9925 0.4969; 0.5168 0.2585 0.2528; 0.2592 0.9916 0.7495; 0.2697 0.4841 0.7504; 0.2699 0.4912 0.2536; 0.2346 0.2568 0.5006", "O": "0.8565 0.8305 0.8622; 0.8793 0.8411 0.6188; 0.8734 0.8505 0.3749; 0.8748 0.8439 0.1334; 0.9559 0.5765 0.8065; 0.8189 0.5857 0.5355; 0.9407 0.5822 0.3033; 0.8053 0.5786 0.0248; 0.8783 0.3314 0.8812; 0.8807 0.3499 0.6222; 0.8690 0.3507 0.3780; 0.8820 0.3613 0.1300; 0.9310 0.0779 0.7763; 0.8080 0.0756 0.5531; 0.9379 0.0878 0.3208; 0.8071 0.0959 0.0860; 0.6158 0.8592 0.8708; 0.6246 0.8874 0.6219; 0.6164 0.8917 0.3748; 0.6282 0.9028 0.1273; 0.5830 0.6466 0.5898; 0.6883 0.6662 0.3085; 0.5689 0.6590 0.0727; 0.6125 0.3802 0.8843; 0.6253 0.3814 0.6234; 0.6220 0.3976 0.3792; 0.6312 0.3976 0.1308; 0.6782 0.1407 0.8316; 0.5680 0.1518 0.5773; 0.6813 0.1609 0.3257; 0.5598 0.1625 0.0724; 0.3656 0.8533 0.8716; 0.3755 0.8539 0.6178; 0.3669 0.8525 0.3702; 0.3853 0.8530 0.1204; 0.4658 0.5858 0.8229; 0.3264 0.5928 0.5741; 0.4393 0.5910 0.3268; 0.3215 0.5887 0.0700; 0.3702 0.3526 0.8764; 0.3833 0.3495 0.6271; 0.3728 0.3545 0.3789; 0.3817 0.3530 0.1279; 0.4302 0.0840 0.8161; 0.3153 0.0882 0.5703; 0.4342 0.0876 0.3193; 0.3151 0.0861 0.0668; 0.1257 0.8785 0.8629; 0.1309 0.8934 0.6184; 0.1189 0.8965 0.3740; 0.1425 0.8840 0.1301; 0.2009 0.6541 0.8179; 0.0716 0.6552 0.5628; 0.1869 0.6608 0.3185; 0.0631 0.6635 0.0613; 0.1241 0.3911 0.8769; 0.1327 0.3938 0.6281; 0.1223 0.3978 0.3780; 0.1359 0.4072 0.1279; 0.1721 0.1509 0.8340; 0.0657 0.1612 0.5647; 0.1891 0.1611 0.3213; 0.0756 0.1783 0.0857"}}, "notes_on_the_results": {"doubts": ["The methods disagree widely on the polar phase's e33, in C/m²: from -1.23 to 0.0."]}, "run_times": ["one phase's search with PET-MAD, and its r²SCAN+rVV10 relaxations in our DFT code, 6 runs (95 atoms): 694 to 3,458 s each on 4 vCPUs (AMD EPYC).", "one phase's r²SCAN+rVV10 relaxations in our DFT code as a clamped film, with starts and steps from PET-MAD, 3 runs (95 atoms): 261 to 694 s each on 8 vCPUs (AMD EPYC, AMD EPYC 9755).", "r²SCAN+rVV10 relaxations and responses to fields and strains, for 3 phases, in our DFT code (95 atoms): 3,111 s on 16 vCPUs (AMD EPYC).", "the phases relaxed again in r²SCAN, in our DFT code, with steps from PET-MAD (95 atoms): 408 s on 8 vCPUs (AMD EPYC 9755).", "r²SCAN relaxations and responses to fields and strains, for 3 phases, in our DFT code (95 atoms): 12,005 s on 8 vCPUs (Intel Xeon).", "the phases relaxed again in PBEsol, in our DFT code, with steps from PET-MAD (95 atoms): 314 s on 8 vCPUs (AMD EPYC 9755).", "PBEsol relaxations and responses to fields and strains, for 3 phases, in our DFT code (95 atoms): 3,266 s on 16 vCPUs (Intel Xeon).", "the phases relaxed again in LDA, in our DFT code, with steps from PET-MAD (95 atoms): 401 s on 8 vCPUs (AMD EPYC 9755).", "LDA relaxations and responses to fields and strains, for 3 phases, in our DFT code (95 atoms): 3,376 s on 8 vCPUs (Intel Xeon).", "HSE06 single points in our DFT code, with a search for lower electronic states (95 atoms): 782 s on 16 vCPUs (AMD EPYC)."]}